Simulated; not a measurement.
{"formula": "AlRuO4", "space_group": "P2_1/c", "property": "surface energy and band edges", "of": {"face": "(0 1 0)", "termination": "2 O, with AlRu at 0.88 Å beneath it as cut"}, "method": {"name": "r²SCAN on a slab", "program": "dft", "known_error": "Magnets with a gap are untested, and on ten faces of other crystals ionisation energies were on average 0.8 eV too low in r²SCAN and 0.4 eV off in HSE06, and up to 1.7 and 1.1 too low."}, "notes": ["The slab was started in the crystal's magnetic order, and no other was tried at the face.", "The band edges are the crystal's own, and leave out the face's states in the gap.", "The moments are sizes, for each element's outermost atoms, however deep those lie. Each is within a sphere whose radius is about 0.4 of its atom's shortest bond, so a change in that bond at the face changes the value by that alone.", "The cut breaks 7.7 Al–O (1.93 Å) and 7.7 Ru–O (1.95 Å) bonds per nm², for the two new faces together.", "The slab's atoms weren't shaken in DFT, so any distortion that orders the orbitals at the face may have been missed. In our tests with a U on six faces whose ions have a choice of orbitals, shaking lowered two surface energies, by 12 and 23%.", "The slab is bare and stoichiometric. A learned potential (PET-OMat) chose its cut and starting positions, from which r²SCAN relaxed it, with its middle held. A reconstruction may have been missed.", "The remaining notes are on the crystal's structure and ground state.", "r²SCAN can choose the wrong magnetic order, or give one to a crystal that really has none."], "caution": "The crystal's structure or ground state is in some doubt; see the notes after the results.", "structure": {"cell": {"a": 5.343, "b": 4.494, "c": 5.358, "beta": 114.04}, "sites": [["Al", "2a", 0, 0, 0], ["Ru", "2d", 0.5, 0, 0.5], ["O", "4e", 0.1496, 0.1974, 0.3457], ["O", "4e", 0.3424, 0.692, 0.6477]], "relaxed_in": "r²SCAN", "starting_structure": "a calculated one from the Alexandria database", "slab": {"atoms": 120, "thickness_A": 22.5, "surface_cell": {"a": 5.36, "b": 9.81, "gamma": 95.9}}}, "values": {"surface_energy_J_per_m2": 1.35, "ionisation_energy_eV": 7.32, "electron_affinity_eV": 6.8, "gap_at_face_eV": 0.39, "filled_surface_states_above_valence_top_eV": 0.14, "tensile_surface_stress_averaged_over_directions_N_per_m": 0.8, "outer_atoms_move_out_from_slab_middle_A": {"O": 0.06}, "moment_within_spheres_of_topmost_atoms_μB": {"Ru": 1.24}, "their_moment_within_spheres_in_the_crystal_μB": {"Ru": 1.4}}, "ground_state": {"method": "r²SCAN", "program": "dft", "energy_above_hull_meV_per_atom": 7, "magnetic_order": "antiferromagnetic"}, "notes_on_the_results": {"notes": ["A calculation of the band edges in HSE06 failed, since the slab's spins changed in one of its runs.", "The remaining notes are on the crystal's structure and ground state.", "The crystal lies 7 meV per atom above another structure of this formula, one from our own calculations in space group I4_1md.", "Without a U, the gap in r²SCAN of a compound with moments on an open d shell can be several times too narrow.", "The ground state leaves out spin–orbit coupling, which is strong on Ru, and can change or remove the moments, and with them the order and any gap."]}, "run_times": {"this_property": ["The learned potential PET-OMat, first guess at the structure, which DFT may not use (24 atoms): 13 s on 4 vCPUs (AMD EPYC).", "The learned potential PET-OMat, screening and relaxations of candidate slabs, 4 runs: from 87 s (at most 96 atoms, 1 face) to 9.3 min (at most 96 atoms, 10 faces) on 16 vCPUs, summing to 18 min.", "r²SCAN relaxation in a fixed cell, 7 runs (spin-polarised, cell with vacuum): from 1.8 min (72 atoms, 15 k-points, 7 steps) to 10 min (144 atoms, 24 k-points, 7 steps) on 16 vCPUs, summing to 33 min.", "r²SCAN single point, 12 runs (spin-polarised): from 11 s (24 atoms, 147 k-points) to 4.2 min (120 atoms, 18 k-points, cell with vacuum) on 16 vCPUs (AMD EPYC), summing to 16 min.", "r²SCAN single point (144 atoms, 48 k-points, spin-polarised, cell with vacuum): 4.8 min on 32 vCPUs (AMD EPYC).", "r²SCAN single point with band energies (144 atoms, 48 k-points, bands at 17 k-points, spin-polarised, cell with vacuum): 7.3 min on 32 vCPUs (AMD EPYC).", "r²SCAN single point with band energies (24 atoms, 32 k-points, bands at 1 k-point, spin-polarised): 15 s on 4 vCPUs (AMD EPYC).", "r²SCAN single point with band energies, 3 runs (spin-polarised): from 9 s (24 atoms, 105 k-points, bands at 1 k-point) to 7.0 min (120 atoms, 18 k-points, bands at 22 k-points, cell with vacuum) on 16 vCPUs (AMD EPYC), summing to 13 min.", "HSE06 single point with band energies (24 atoms, 32 k-points, bands at 7 k-points, spin-polarised): 61 s on 16 vCPUs (AMD EPYC).", "HSE06 single point, with its SCF unconverged (96 atoms, 6 k-points, spin-polarised, cell with vacuum): 9.8 min on 32 vCPUs (AMD EPYC).", "HSE06 single point, with its SCF unconverged, 2 runs (72 atoms, spin-polarised, cell with vacuum): 9.3 min (6 k-points) and 12 min (8 k-points) on 16 vCPUs (AMD EPYC).", "HSE06 single point (96 atoms, 6 k-points, spin-polarised, cell with vacuum): 2.8 h on 32 vCPUs (AMD EPYC).", "HSE06 single point (72 atoms, 6 k-points, spin-polarised, cell with vacuum): 1.8 h on 16 vCPUs (AMD EPYC).", "HSE06 single point, unfinished (72 atoms, 8 k-points, spin-polarised, cell with vacuum): 17 h on 16 vCPUs (AMD EPYC).", "Together these used 425 vCPU-hours.", "These runs were for 3 cuts of its faces together."]}}